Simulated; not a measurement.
{"material": "amorphous La₆₀Hf₄₀ oxide", "family": "amorphous high-κ oxides", "design": {"base": "Hf", "second": "La", "second_percent": 60, "third": null, "third_percent": 0, "fourth": null, "fourth_percent": 0, "nitrogen": 0}, "nominal_atomic_percent": {"Hf": 14.81, "La": 22.22, "O": 62.96}, "method": "One cell of this glass, which learned potentials quenched from the melt and DFT then relaxed. One cell's values scatter about the glass's. Springs kept the hot anions from pairing. So fast a quench leaves more disorder than a real glass has, and the composition may really crystallise or unmix. VASP then calculated the cells in r²SCAN+rVV10 at one k-point, without spin. A cell counts as relaxed if no force is over 0.15 eV/Å. A learned potential proposes how the ions follow a strain or a field, and directions in which it slides are pinned. That can leave one cell's modulus a fifth too high. The moduli are Voigt's averages, an upper bound. Neighbours are counted within 1.32 times the cation's usual distance to its three nearest anions, and their means are over the cations. The mean bond length averages each kind of bond's median. The formation energy is from the elements' crystals and molecules, whose runs had their own cutoff and k-meshes, with no correction. The electrons' responses are plain r²SCAN's. The spectrum is of independent electrons on a finer mesh, with the empty bands raised by HSE06's shift. Tauc's line is fitted where α is 30,000 to 200,000 per cm, and no gap is given where it ends well below the cells' lowest transitions. The index is at 633 nm, from ε∞ in a finite field, with that spectrum's dispersion.", "check_against_measurements": {"summary": "Against measurements on dense films and bulk glasses of oxides and oxynitrides, this method's mean error, and its root-mean-square error in a change, were: density 1% low and 5% (45 cases); Young's modulus 18% low and 21% (29 cases); index 1% high and 3% (34 cases); dielectric constant κ 3% low and 37% (76 cases); Tauc gap 13% low and 23% (31 cases, and 1 with no value). Over amorphous materials of all sorts, they were 1% high and 2% for 50 bond lengths, and 1% high and 13% for 53 coordination numbers. No formation energy or thermal conductivity was compared.", "properties": {"density": {"bar": "met", "least_change_taken_as_resolved": "12%"}, "Young's modulus": {"bar": "missed, with an error in a change of 21% (23% among films), against a bar of 11% and 64% for predicting no change", "least_change_taken_as_resolved": "26%"}, "refractive index": {"bar": "missed, with an error in a change of 4.1% among films, against a bar of 3.5% and 19% for predicting no change", "least_change_taken_as_resolved": "7%"}, "dielectric constant κ": {"bar": "missed, with an error in a change of 37% (45% among films), against a bar of 15% and 90% for predicting no change", "least_change_taken_as_resolved": "57%"}, "Tauc gap": {"bar": "missed, with an error in a change of 23%, against a bar of 9% and 39% for predicting no change", "least_change_taken_as_resolved": "26%"}, "mean bond length": {"bar": "missed, with an error in a change of 2.7% among films, against a bar of 2% and 22% for predicting no change", "least_change_taken_as_resolved": "4%"}, "mean coordination number": {"bar": "missed, with an error in a change of 13% (15% among films), against a bar of 10% and 69% for predicting no change", "least_change_taken_as_resolved": "17%"}}}, "known_limit": "In the comparison with measurements, five of nine films with much La or Zr had a calculated κ of 1.6 to 1.8 times the measured one, though two of LaLuO₃ had a third too little. So a rise in κ that comes from adding either may not be real.", "atoms_in_the_cell": {"Hf": 15, "La": 22, "O": 63}, "density_g_per_cm3": 7.329, "youngs_modulus_gpa": 93.937, "mean_coordination": 6.486, "mean_bond_length_angstrom": 2.335, "formation_energy_ev_per_atom": -3.735, "static_dielectric_constant": 21.966, "refractive_index": 2.059, "tauc_gap_ev": 5.215, "bulk_modulus_gpa": 89.552, "shear_modulus_gpa": 35.444, "electronic_dielectric_constant": 4.112, "hse06_gap_between_levels_at_gamma_ev": 4.968, "failures": [], "structure_from_the_learned_potential": {"cubic_cell_side_angstrom": 11.543, "positions_angstrom": {"Hf": [[10.764, 0.366, 7.575], [10.927, 9.617, 11.02], [10.024, 1.266, 10.42], [4.832, 2.136, 9.76], [9.712, 11.23, 4.673], [4.71, 10.719, 7.297], [1.392, 0.832, 10.76], [4.398, 3.305, 4.771], [4.605, 7.089, 5.492], [1.759, 8.797, 8.794], [5.412, 8.324, 1.803], [7.154, 2.25, 0.085], [8.084, 2.159, 3.265], [1.728, 10.723, 6.018], [6.127, 7.844, 8.056]], "La": [[7.58, 8.527, 4.778], [8.203, 10.607, 1.608], [10.631, 7.54, 3.205], [10.41, 3.848, 1.335], [5.11, 11.445, 3.524], [0.604, 0.28, 2.382], [2.506, 6.08, 2.673], [0.162, 2.982, 4.86], [4.269, 5.861, 10.82], [9.935, 4.168, 8.785], [0.653, 6.505, 11.259], [8.006, 7.084, 10.954], [7.569, 1.734, 6.735], [4.119, 10.386, 11.208], [7.443, 10.623, 9.578], [3.199, 2.813, 1.364], [5.92, 4.638, 7.601], [9.135, 5.448, 5.523], [10.155, 8.385, 7.574], [1.311, 5.79, 6.538], [2.35, 2.541, 7.795], [6.51, 5.195, 2.849]], "O": [[0.347, 10.677, 4.505], [6.722, 2.568, 9.381], [9.027, 2.957, 10.937], [10.158, 1.378, 5.836], [3.953, 1.83, 3.439], [1.677, 10.362, 10.249], [4.018, 0.712, 8.461], [10.227, 6.008, 7.542], [0.402, 10.247, 7.513], [5.285, 3.201, 0.078], [2.566, 3.636, 5.59], [0.104, 8.541, 1.013], [0.347, 1.242, 9.065], [6.599, 3.078, 4.202], [2.92, 9.708, 7.437], [7.936, 8.43, 8.867], [0.426, 3.777, 7.534], [5.182, 5.169, 5.305], [2.61, 7.392, 9.921], [5.6, 0.584, 10.923], [8.22, 3.979, 7.13], [9.392, 10.539, 6.534], [2.761, 7.037, 4.858], [7.09, 6.86, 6.498], [0.032, 2.339, 11.422], [10.008, 10.822, 9.391], [8.324, 0.528, 11.238], [9.77, 7.768, 5.387], [8.454, 6.602, 3.345], [6.287, 6.346, 9.465], [3.703, 7.392, 1.214], [1.158, 0.987, 6.448], [0.883, 2.527, 2.718], [4.13, 3.938, 8.965], [4.464, 6.712, 7.473], [2.392, 0.481, 0.964], [9.066, 9.136, 11.483], [7.772, 0.458, 4.543], [6.627, 9.635, 2.951], [2.493, 4.949, 0.474], [6.906, 1.095, 1.894], [11.457, 8.232, 9.699], [9.36, 1.624, 8.489], [6.283, 6.536, 0.924], [11.139, 11.476, 0.228], [5.188, 2.599, 6.501], [10.032, 5.618, 10.926], [4.223, 10.024, 1.931], [6.605, 11.367, 7.507], [9.814, 0.843, 2.863], [5.555, 7.339, 3.656], [4.123, 4.471, 2.922], [0.955, 7.787, 7.298], [5.488, 8.946, 6.215], [2.828, 2.117, 10.44], [0.128, 5.809, 1.899], [5.241, 9.501, 8.949], [9.547, 3.51, 3.777], [11.49, 5.4, 4.785], [6.263, 9.218, 0.153], [3.68, 11.183, 5.505], [7.877, 3.486, 1.625], [9.385, 9.645, 3.427]]}}, "structure_relaxed_by_dft": {"cubic_cell_side_angstrom": 11.517, "positions_angstrom": {"Hf": [[10.741, 0.364, 7.54], [10.923, 9.616, 10.982], [9.98, 1.273, 10.393], [4.805, 2.135, 9.732], [9.701, 11.21, 4.645], [4.693, 10.691, 7.294], [1.371, 0.86, 10.726], [4.393, 3.298, 4.76], [4.593, 7.081, 5.48], [1.73, 8.765, 8.773], [5.418, 8.311, 1.772], [7.112, 2.267, 0.084], [8.071, 2.163, 3.262], [1.717, 10.635, 6.021], [6.11, 7.816, 8.034]], "La": [[7.572, 8.503, 4.761], [8.19, 10.595, 1.602], [10.63, 7.552, 3.203], [10.391, 3.854, 1.336], [5.142, 11.424, 3.555], [0.639, 0.223, 2.373], [2.554, 6.122, 2.652], [0.196, 2.966, 4.817], [4.264, 5.812, 10.768], [9.923, 4.16, 8.78], [0.675, 6.524, 11.275], [8.014, 7.048, 10.925], [7.567, 1.709, 6.727], [4.065, 10.367, 11.214], [7.394, 10.562, 9.61], [3.184, 2.807, 1.368], [5.909, 4.621, 7.573], [9.131, 5.418, 5.51], [10.121, 8.376, 7.56], [1.316, 5.781, 6.553], [2.341, 2.513, 7.758], [6.505, 5.184, 2.839]], "O": [[0.335, 10.612, 4.493], [6.705, 2.57, 9.367], [8.985, 2.961, 10.914], [10.13, 1.381, 5.804], [3.972, 1.817, 3.427], [1.641, 10.328, 10.235], [3.979, 0.698, 8.463], [10.22, 6.006, 7.541], [0.399, 10.215, 7.538], [5.257, 3.247, 0.06], [2.553, 3.621, 5.572], [0.145, 8.583, 1.036], [0.349, 1.211, 9.032], [6.602, 3.095, 4.213], [2.921, 9.686, 7.457], [7.918, 8.399, 8.826], [0.424, 3.763, 7.551], [5.152, 5.156, 5.3], [2.552, 7.292, 9.837], [5.544, 0.608, 10.93], [8.199, 3.968, 7.119], [9.378, 10.515, 6.505], [2.746, 7.031, 4.849], [7.05, 6.828, 6.457], [0.019, 2.367, 11.346], [9.971, 10.794, 9.391], [8.284, 0.544, 11.218], [9.751, 7.751, 5.368], [8.427, 6.587, 3.329], [6.293, 6.303, 9.427], [3.689, 7.438, 1.114], [1.135, 0.939, 6.424], [0.907, 2.489, 2.674], [4.105, 3.926, 8.913], [4.441, 6.695, 7.46], [2.403, 0.469, 0.939], [9.07, 9.095, 11.481], [7.741, 0.441, 4.525], [6.625, 9.586, 2.931], [2.483, 4.946, 0.485], [6.881, 1.111, 1.899], [11.416, 8.196, 9.676], [9.347, 1.629, 8.46], [6.278, 6.53, 0.91], [11.107, 11.48, 0.24], [5.161, 2.543, 6.472], [10.023, 5.606, 10.926], [4.224, 10.009, 1.96], [6.587, 11.339, 7.529], [9.795, 0.848, 2.859], [5.474, 7.316, 3.615], [4.116, 4.469, 2.914], [0.958, 7.819, 7.213], [5.481, 8.933, 6.202], [2.81, 2.143, 10.415], [0.146, 5.814, 1.938], [5.216, 9.457, 8.94], [9.534, 3.511, 3.774], [11.482, 5.359, 4.8], [6.273, 9.231, 0.139], [3.661, 11.129, 5.494], [7.866, 3.487, 1.636], [9.368, 9.623, 3.408]]}}, "run_times": ["melt and quench on the learned potential PET-MAD-S 1.6 (with VASP's single points, to correct its pressure), 6 runs (97 to 100 atoms): 5,620 to 12,018 s each on 4 vCPUs (AMD EPYC, Intel Xeon).", "r²SCAN+rVV10 relaxation in VASP, 6 runs (97 to 100 atoms): 578 to 1,209 s each on 16 vCPUs (AMD EPYC, Intel Xeon).", "r²SCAN response to a field in VASP, 4 runs (97 to 100 atoms): 2,105 to 3,706 s each on 16 vCPUs (AMD EPYC, Intel Xeon).", "r²SCAN+rVV10 force constants in VASP, 4 runs (97 to 100 atoms): 1,093 to 2,041 s each on 16 vCPUs (AMD EPYC, Intel Xeon).", "r²SCAN+rVV10 elastic constants in VASP, 6 runs (97 to 100 atoms): 2,264 to 6,349 s each on 16 vCPUs (AMD EPYC, Intel Xeon).", "HSE06 levels in VASP, 4 runs (97 to 100 atoms): 337 to 788 s each on 16 vCPUs (AMD EPYC, Intel Xeon).", "r²SCAN optical spectrum in VASP, 4 runs (97 to 100 atoms): 952 to 1,481 s each on 16 vCPUs (AMD EPYC)."]}